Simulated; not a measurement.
{"formula": "WFePd14", "space_group": "P4/mmm", "property": "relaxed structure and formation energy", "method": {"name": "r²SCAN", "program": "dft", "known_error": "On magnetic metals in our tests, it missed measured formation enthalpies by 0.08 eV per atom and volumes by 2% on average. Its competing phases and elements may have used any of our builds. Put on one zero, their energies agreed within 0.13 meV per atom in nine of ten, but about one magnetic run in fifty ended in another state."}, "notes": ["A learned potential took the relaxation's first steps, and DFT finished it. No distortion of lower symmetry was looked for, except any that an order of spins or orbitals brings, so the crystal may be unstable against one.", "The values with spin–orbit coupling rest on a further run, with no atom moved and the spins started along c. All the others leave it out.", "The hull is built from a list of measured and predicted phases of these elements, in the same method. Most of those were relaxed by a learned potential and then loosely by DFT, which in a few left the potential's cell as it was.", "In our tests the cohesive energies of 22 transition metals missed by 0.4 eV per atom on average, and a compound carries its elements' errors in proportion.", "The states at the Fermi level are averaged over about 0.1 eV.", "A label such as Pd1 counts that element's sites, in the structure's order.", "The formation energy is relative to bcc W, ferromagnetic bcc Fe and fcc Pd (ferromagnetic in r²SCAN, unlike the real metal; the moments lower that metal by about 10 meV per Pd atom).", "Our list of phases has no other structure of this formula, so none was compared.", "r²SCAN puts the magnetic metals Cr, Fe and Co too low in energy beside many of their compounds, so one that has been made can seem unstable, most of all where that element is among its competing phases. In our tests, the formation energies of CoSb, Co₂P, Zr₂Co, HfCo₂, FeGe, FeSi and Cr₃Si lay about 0.1 to 0.2 eV per atom above measured ones, but those of Pt's alloys with Cr or Fe (CrPt₃, FePt, FePt₃ and Fe₃Pt) lay about as far below.", "r²SCAN can give a metal moments that are too large, or that the real one lacks, and can choose the wrong order."], "caution": "Some of these results are doubtful; see the notes after them.", "values": {"formation_energy_eV_per_atom": -0.082, "energy_above_hull_meV_per_atom": 31, "cohesive_energy_eV_per_atom": 4.46, "band_gap_eV": 0.0, "states_at_fermi_level_per_eV_per_atom": 0.89, "unenhanced_sommerfeld_coefficient_mJ_per_K2_per_mol_of_atoms": 2.1, "density_g_per_cm3": 12.14, "volume_Å3_per_atom": 14.79, "magnetic_order": "ferromagnetic", "kind_of_order_is_decided_in_this_method": false, "net_moment_μB_per_formula_unit": 4.43, "formation_energy_with_spin_orbit_eV_per_atom": -0.08, "band_gap_with_spin_orbit_eV": 0.0, "states_at_fermi_level_with_spin_orbit_per_eV_per_atom": 0.9, "dimensions_of_bonding": 3, "is_polar": false, "nearest_neighbours_Å": {"W–Pd": 2.69, "Fe–Pd": 2.7, "Pd–Pd": 2.7}, "neighbours": {"W": "12 Pd (8 at 2.69 and 4 at 2.77 Å) [cuboctahedron]", "Fe": "12 Pd (8 at 2.70 and 4 at 2.77 Å) [cuboctahedron]", "Pd1, Pd2 and Pd3": "12 Pd at 2.77 to 2.81 Å [cuboctahedron]", "Pd4": "8 Pd at 2.70 Å, 2 W at 2.77 Å and 2 Fe at 2.77 Å [cuboctahedron]", "Pd5": "1 W at 2.69 Å, 10 Pd at 2.70 to 2.81 Å and 1 Fe at 2.70 Å [cuboctahedron]"}, "shortest_distances_of_other_pairs_Å": {"W–Fe": 3.91}, "lowest_mixture_of_other_formulas": [{"formula": "WPd8", "space_group": "I4/mmm", "share_of_atoms": 0.562, "formation_energy_eV_per_atom": -0.107, "structure_is_from": "Alexandria"}, {"formula": "FePd5", "space_group": "Cmmm", "share_of_atoms": 0.25, "formation_energy_eV_per_atom": -0.135, "structure_is_from": "Alexandria"}, {"formula": "FePd8", "space_group": "I4/mmm", "share_of_atoms": 0.188, "formation_energy_eV_per_atom": -0.104, "structure_is_from": "OQMD"}], "energy_above_that_mixture_meV_per_atom": 31}, "structure": {"cell": {"a": 5.535, "c": 7.723}, "sites": [["W", "1a", 0, 0, 0], ["Fe", "1c", 0.5, 0.5, 0], ["Pd", "1b", 0, 0, 0.5], ["Pd", "1d", 0.5, 0.5, 0.5], ["Pd", "2e", 0, 0.5, 0.5], ["Pd", "2f", 0, 0.5, 0], ["Pd", "8r", 0.249, 0.249, 0.24]], "relaxed_in": "r²SCAN", "before_relaxation": {"source": "a calculated one from the Alexandria database", "space_group": "P4/mmm", "cell": {"a": 5.6, "c": 7.748}, "sites": [["W", "1a", 0, 0, 0], ["Fe", "1c", 0.5, 0.5, 0], ["Pd", "1b", 0, 0, 0.5], ["Pd", "1d", 0.5, 0.5, 0.5], ["Pd", "2e", 0, 0.5, 0.5], ["Pd", "2f", 0, 0.5, 0], ["Pd", "8r", 0.2491, 0.2491, 0.2404]]}}, "notes_on_the_results": {"notes": ["The magnetic order is undecided, since the lowest states are too close to rank with confidence."]}, "run_times": {"relaxation_and_ground_state": ["The learned potential PET-OMat, first guess at the structure, which DFT may not use (16 atoms): 10 s on 4 vCPUs (AMD EPYC).", "r²SCAN single point, 5 runs (16 atoms): from 9 s (36 k-points, spin-polarised) to 53 s (200 k-points, spin-polarised, light settings) on 4 vCPUs, summing to 2.8 min.", "r²SCAN single point, 10 runs (spin-polarised): from 7 s (16 atoms, 256 k-points, light settings) to 2.5 min (64 atoms, 48 k-points, light settings) on 16 vCPUs, summing to 8.6 min.", "r²SCAN relaxation (16 atoms, 150 k-points, spin-polarised, 5 steps): 9 s on 16 vCPUs (AMD EPYC).", "r²SCAN single point with band energies (16 atoms, 864 k-points, bands at 100 k-points, spin-polarised): 43 s on 16 vCPUs (AMD EPYC).", "r²SCAN single point with density of states (16 atoms, 72 k-points, 576-point k-mesh for the density of states, spin-polarised): 19 s on 16 vCPUs (Intel Xeon).", "r²SCAN+SOC single point with density of states (16 atoms, 72 k-points, 576-point k-mesh for the density of states): 31 s on 16 vCPUs (AMD EPYC).", "Together these used 3.0 vCPU-hours."]}}